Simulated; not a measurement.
{"film": "amorphous In–Al–Zn oxide (In:Al:Zn = 3:1:2)", "defect": "one H in an oxygen vacancy", "series": "Single H atoms in oxygen vacancies in amorphous In–Al–Zn oxide (In:Al:Zn = 3:1:2), from site to site", "method": "Plane-wave PAW DFT in our DFT code, at the one k-point (¼, ¼, ¼) and at the film's own fixed lattice. r²SCAN found the structures, with the middle of a smooth cutoff at 330 eV in the searches and then at 540 eV. HSE06, DD-PBE0 and HISS are single points at those structures, at 510 eV. DD-PBE0 has 1/ε∞ = 0.274 of exact exchange, by the film's calculated ε∞, and HISS is a double range-separated hybrid. An even number of electrons was relaxed without spin, and then tested for a lower magnetic state in r²SCAN, but in the hybrids only at saddles with a narrow gap. \"HSE06, relaxed\" is no single point, but has each structure converged again in HSE06. At each charge DFT relaxed starting structures about the site, and for a full shell that stayed there a learned potential proposed more. The lowest form at the site was taken, which needn't be the lowest in the cell. Where hops were searched, it then settled, step by step, into any lower minimum that it reaches with its electrons kept, either over less than 0.2 eV or, if that minimum is no hop away, by a way no higher than its lowest hop. Values are for the settled form unless they say otherwise. Only forms with the H on metal were searched, and a hydroxyl beside trapped electrons may lie lower, as one did by 1.1 eV in r²SCAN in a cell of amorphous SnO₂. Further electrons count as the defect's if a metal within 4.2 Å of the H has a good share of them, so their trap may be a new bond beside it. Some starts at −1 moved metals, an O or the H by 1 to 3 Å to make room for one, and how fast such a form arises is unknown. The learned potential followed up only the first round of those starts, and only where that gave a new or lower form. A formation energy has the Fermi level at the conduction edge, counts O from ½O₂ and H from ½H₂ at rest, and has Kumagai and Oba's correction for a charge's images. A level (q/q′) is the Fermi level at which those charges tie. Levels are counted from the same method's conduction edge in the perfect cell, with its atoms at rest, so a negative one is in the gap and a positive one in the band. That edge is at Γ, from a 2×2×2 mesh. Electrons that spread over more than a quarter of the atoms are the band's, and give no value. Atoms' shares and charges, lengths and harmonic wavenumbers are r²SCAN's. A free energy adds the ideal gas and three modes for each atom that comes or goes, and no other change in the film's vibrations or edges. To see whether the glass itself had relaxed, each full shell's form was undone, with any missing O put back in the best of up to 25 holes. A form one hop away wasn't, and may include such a gain. It's the end of one of the lowest few hops, and others may end lower. A metal counts as bonded to O and to H within 2.65 and 2.45 Å for In, 2.35 and 2.2 Å for Al and 2.5 and 2.25 Å for Zn. A bond to O is broken or made if it passes that by 0.15 Å on both sides. Coordinates are in Å from the O, the vacant site, the H or the middle of two H.", "film's_making": "The film is modelled by 6 cubic and periodic cells of 154 atoms, with no surface and no hydrogen of their own. They're fully oxidised (In at +3, Al at +3, Zn at +2), so no cation dopes them, and they have no carriers. A learned potential cooled each from a melt, at 30 K/ps from 1,900 to 700 K, at no pressure. Its cations began mixed at random, and cells so small can't show whether they would separate. r²SCAN relaxed the cells to zero pressure, though a cube keeps a shear stress, mostly of 1 to 2 GPa, and aged them: it put a vacancy (neutral, and +2) or a proton at each O, or a hydride beside each metal atom, relaxed, undid that and relaxed again, and kept forms that were over 0.04 eV lower with no O–O or metal–metal bond. A wider search can still find lower ones. A sputtered or ALD film isn't made so, and its structure may differ.", "known_errors": "A random sample of defects was repeated, across some tens of amorphous oxides of In or Sn with various other cations. At the same structures, 34 r²SCAN levels differed in VASP by 0.03 eV, and 70 formation energies by 0.05 (root mean squares; 2 and 4% of the gap). From each method's conduction edge, 136 levels lay on average 0.53 eV higher in r²SCAN than in the RPA with G₀W₀'s edge, and 0.38 higher in HSE06 (20 and 14% of G₀W₀'s gap). DD-PBE0's and HISS's differed from the RPA's by 2 and 4% of it (root mean squares), though their gaps are 19 and 23% wider. None of those was a one-electron level, or that of a hydroxyl's own search. The following tests are of the same methods in amorphous In–Ga–Zn oxides, and not in this film. At 34 sites r²SCAN's search was repeated with twice the effort and another seed. Of their 60 forms, 49 kept their energy within 0.05 eV. Seven came out lower, by up to 0.4 eV (about 30% of r²SCAN's gap), and four higher, by up to 0.75. Forms in five compositions were relaxed again in cells eight times as large, in r²SCAN at the lower cutoff and with no new search. Some bare vacancies then gave their electrons to the band, and fell by 0.4 to 1.5 eV (30% of r²SCAN's gap or more), so the small cell can hold forms that a film wouldn't. They were all three neutral ones whose filled level lay within 0.3 eV of the conduction edge, three of 13 from there to 0.7, and seven of nine at +1 within 0.6, but none of 13 deeper forms. With electrons kept at the defect, 39 levels moved by 0.05 eV (root mean square; 4% of that gap), and 81 formation energies by 0.06, but 20 others, in which more than five atoms move over 0.5 Å, by 0.18 (15%). Those tests were made before starts that rearrange the film were added at −1. With about twice the starts, that form's energy then stayed within 0.05 eV at 11 of 16 sites, fell at two, by up to 0.7 eV (about half of r²SCAN's gap), and rose at three, by up to 0.5. In cells eight times as large, 20 forms with two electrons trapped beside one H were relaxed again too. Five of the nine whose filled level lay over r²SCAN's conduction edge or within 0.3 eV of it gave them to the band, but none of 11 deeper ones. With their electrons kept, their levels moved by 0.05 eV (root mean square; 3% of r²SCAN's gap).", "lab_check": "Nothing that this method gives for defects in this film has been checked against measurements. Against six measured amorphous oxides with Sn or Mg, HSE06's gaps were on average 31% too narrow, and HISS's and DD-PBE0's 12 and 15% off (root mean squares). What follows is of the same method in oxides of In, Ga and Zn alone. We found no measured thermodynamic level or formation energy of this defect in an amorphous film, so those and their trends with composition are unchecked. In crystalline ZnO, r²SCAN makes H on an O site a shallow donor, as is observed. Five of hydrogen's harmonic wavenumbers in crystalline ZnO and In₂O₃ were 5.3% from measured ones in r²SCAN (root mean square, with the stretches' anharmonicity taken out), which just misses our bar of 5%. This defect's two were 8% low and 5% high. HSE06's gap of amorphous InGaZnO₄ is 21% under measured ones, and DD-PBE0's and HISS's are 8 to 9% over.", "cell": {"atoms": "In33 Al11 Zn22 O88", "side_Å": 12.41, "film's_density_g/cm³": 5.88}, "site": "cell 6, site 78 (In2Zn), an O that was chosen at random, apart from its cell's others", "that_O_in_the_perfect_film": {"its_metals_(and_how_many_O_each_has)": "Zn at 1.96 Å (5 O), In at 2.07 Å (4 O), In at 2.13 Å (6 O)", "Bader_charge_e": -1.26, "electron's_potential_energy_over_the_mean_at_O_eV": 0.45, "atoms_within_3.5_Å_xyz": "O 0.00 0.00 0.00; Zn 0.60 -1.86 0.16; In -1.65 0.78 -0.97; In 1.72 1.22 -0.30; O 2.57 -0.92 -0.19; O 0.28 2.78 0.48; O -1.51 -2.41 0.59; Al -0.95 2.24 1.62; O -2.36 1.49 0.87; O 1.20 1.11 -2.46; Zn -1.82 -2.29 -1.40; O -0.19 1.43 3.00; O -0.26 -1.88 -2.74; O -2.65 -0.68 -2.05; O 2.75 1.45 1.51"}, "cell's_gap_eV": {"r²SCAN": 1.39, "HSE06": 2.46, "DD-PBE0": 3.39, "HISS": 3.39, "HSE06, relaxed": 2.51}, "calculated_static_permittivity_in_the_correction": 13.8, "charges": [{"charge": "+1", "starting_structures": "28", "hydrogen_is": "H on metal", "hydrogen": [{"nearest_O_Å": 2.586, "its_metals": "In at 1.80 Å (3 O), In at 2.18 Å (5 O)", "Bader_charge_e": -0.42}], "from_the_chosen_site_Å": 0.66, "film's_change": {"furthest_move": "O by 0.82 Å", "move_over_0.5_Å": "1 O, 1 Zn and 1 In", "bonds_broken": "2 In–O and 1 Zn–O", "bonds_made": "1 In–O and 1 Zn–O"}, "atoms_within_3.5_Å_xyz": "H 0.00 0.00 0.00; In -1.60 0.70 -0.42; In 1.88 1.08 0.23; Zn 0.70 -2.24 0.91; O 1.44 0.96 -1.92; O 2.35 -1.13 0.52; O 0.38 2.47 1.09; O -1.26 -2.10 1.30; O -2.22 1.18 1.52; Zn -1.82 -2.36 -0.59; O -2.61 -0.82 -1.39; Al -0.87 2.00 2.26; O -2.04 2.55 -1.16", "H's_wavenumbers_cm⁻¹": [1502, 743, 568], "formation_energy_eV": {"r²SCAN": 2.64, "HSE06": 2.65, "DD-PBE0": 3.06, "HISS": 3.24, "HSE06, relaxed": 2.68}, "of_which_the_images'_correction_in_r²SCAN_eV": 0.11, "a_lower_form_one_hop_away": {"hop": "from H on metal to a hydroxyl", "barrier_in_r²SCAN_eV": 0.5, "formation_energy_eV": {"r²SCAN": 2.54, "HSE06": 2.43, "DD-PBE0": 2.85, "HISS": 3.08, "HSE06, relaxed": 2.47}}, "to_add_for_a_free_energy_eV": {"for its H, against 0.05 bar of H₂": {"100 °C": 0.29}, "note": "Those two gases can't be in equilibrium together. In H₂, water sets a far lower potential for O, which wasn't calculated."}}, {"charge": "0", "starting_structures": "11, of which 5 gave electrons to the conduction band and 1 trapped their charge elsewhere in the film", "hydrogen_is": "H on metal", "hydrogen": [{"nearest_O_Å": 2.513, "its_metals": "Zn at 1.85 Å (4 O), In at 2.12 Å (5 O), In at 2.29 Å (4 O)", "Bader_charge_e": -0.5}], "trapped_electrons": {"of_the_highest_filled_level": "In with 4 O has 16% (and gains 0.31 e), Zn with 4 O has 10% (and gains 0.14 e)", "closest_of_those_metals": "In–Zn at 2.75 Å, against 3.19 in the perfect film"}, "from_the_chosen_site_Å": 0.27, "film's_change": {"furthest_move": "O by 1.00 Å", "move_over_0.5_Å": "2 O and 2 In", "bonds_broken": "2 In–O", "bonds_made": "3 In–O and 1 Zn–O"}, "trapped_electrons'_Kohn–Sham_level_eV": {"r²SCAN": 0.21, "HSE06": -0.17, "DD-PBE0": -0.95, "HISS": -0.59, "HSE06, relaxed": -0.45}, "formation_energy_eV": {"r²SCAN": 3.58, "HSE06": 3.42, "DD-PBE0": 3.47, "HISS": 3.82, "HSE06, relaxed": 3.4}}, {"charge": "−1", "starting_structures": "108, of which 58 gave electrons to the conduction band and 5 trapped their charge elsewhere in the film", "hydrogen_is": "H on metal", "hydrogen": [{"nearest_O_Å": 2.648, "its_metals": "In at 1.89 Å (4 O), In at 1.90 Å (4 O)", "Bader_charge_e": -0.45}], "trapped_electrons": {"of_the_highest_filled_level": "In with 4 O has 20% (and gains 0.71 e), Zn with 3 O has 19% (and gains 0.40 e)", "closest_of_those_metals": "In–Zn at 2.51 Å, against 3.19 in the perfect film"}, "from_the_chosen_site_Å": 0.93, "film's_change": {"furthest_move": "O by 2.28 Å", "move_over_0.5_Å": "6 O, 4 In and 1 Zn", "bonds_broken": "9 In–O and 1 Zn–O", "bonds_made": "7 In–O and 2 Zn–O"}, "atoms_within_3.5_Å_xyz": "H 0.00 0.00 0.00; In -1.66 0.70 -0.56; In 1.62 0.74 0.65; O 0.21 2.26 1.36; O 2.12 -1.46 0.74; Zn 0.48 -2.60 1.03; O -2.26 0.78 1.53; O -0.98 0.84 -2.61; O -0.32 -2.37 -1.77; Zn 1.31 -1.32 -2.51; O -1.47 -2.37 1.41; O -2.66 -1.02 -1.37; Al -1.07 1.71 2.45; Zn -1.97 -2.61 -0.47; O 2.76 1.94 -0.60", "H's_wavenumbers_cm⁻¹": [1476, 908, 558], "trapped_electrons'_Kohn–Sham_level_eV": {"r²SCAN": -0.37, "HSE06": -0.98, "DD-PBE0": -1.82, "HISS": -1.55, "HSE06, relaxed": -1.01}, "formation_energy_eV": {"r²SCAN": 3.83, "HSE06": 3.44, "DD-PBE0": 3.08, "HISS": 3.37, "HSE06, relaxed": 3.4}, "of_which_the_images'_correction_in_r²SCAN_eV": 0.03, "to_add_for_a_free_energy_eV": {"note": "Those two gases can't be in equilibrium together. In H₂, water sets a far lower potential for O, which wasn't calculated."}}], "level_(+1/−1)_from_the_conduction_edge_eV": {"r²SCAN": 0.59, "HSE06": 0.4, "DD-PBE0": 0.01, "HISS": 0.07, "HSE06, relaxed": 0.36}, "that_level_with_the_lower_forms_one_hop_away_eV": {"r²SCAN": 0.64, "HSE06": 0.51, "DD-PBE0": 0.11, "HISS": 0.15, "HSE06, relaxed": 0.47}, "stable_charge_at_the_conduction_edge,_before_any_hop": {"r²SCAN": "+1", "HSE06": "+1", "DD-PBE0": "+1", "HISS": "+1", "HSE06, relaxed": "+1"}, "those_methods_agree_on_it": true, "formation_energy_of_this_site's_vacancy_with_no_H,_before_any_settling_elsewhere,_by_charge_eV": {"+2": {"r²SCAN": 1.82, "HSE06": 1.84, "DD-PBE0": 2.64, "HISS": 2.69, "HSE06, relaxed": 1.9}, "0": {"r²SCAN": 3.17, "HSE06": 2.98, "DD-PBE0": 3.08, "HISS": 3.53, "HSE06, relaxed": 2.95}}, "energy_of_filling_it_from_H₂,_for_each_H,_with_electrons_at_the_conduction_edge_eV": {"from charge 0 to +1": {"r²SCAN": -0.53, "HSE06": -0.33, "DD-PBE0": -0.02, "HISS": -0.29, "HSE06, relaxed": -0.27}, "from charge +2 to +1": {"r²SCAN": 0.83, "HSE06": 0.8, "DD-PBE0": 0.42, "HISS": 0.55, "HSE06, relaxed": 0.78}}, "repeats": [{"method": "Exact exchange with RPA correlation in our DFT code, on r²SCAN's orbitals, with a screening cutoff of 200 eV and at the same k-point and structures. The program warns of so coarse a mesh, but in one InGaZnO₄ cell a 2×2×2 one moved a level and two barriers by under 0.01 eV (about 1% of a barrier). The gap and the edge are G₀W₀'s, on r²SCAN, with a 2×2×2 mesh and a screening cutoff of 100 eV, and the images' correction is r²SCAN's.", "cell's_gap_eV": 2.83, "level_(+1/−1)_from_the_conduction_edge_eV": 0.01}], "notes": ["At charge 0, in r²SCAN, HSE06, HISS and relaxed HSE06, the highest filled level lies over the conduction edge or within 0.6 eV of it, so in a larger cell the band may take its electrons.", "At charge −1, the film doesn't go back once the defect is undone, but in r²SCAN stays 0.11 eV over where it began."], "note_on_the_runs": "A run of rough relaxations has up to four, with the time of all and the steps of the longest.", "run_times": ["rough r²SCAN relaxations of a search, in our DFT code, 72 runs (154 atoms): 67 to 2,171 s each on 4 vCPUs (AMD EPYC, AMD EPYC 9755, Intel Xeon).", "relaxations with a learned potential, and not DFT, 2 runs (154 atoms): 6 to 7 s each on one shared H100.", "r²SCAN relaxation and single point, in our DFT code, 7 runs (154 atoms): 157 to 610 s each on 8 vCPUs (AMD EPYC, AMD EPYC 9755, Intel Xeon).", "single points in HSE06, DD-PBE0, HISS, with the search for lower states, in our DFT code, 5 runs (154 atoms): 41 to 129 s each on one H100.", "HSE06 relaxation and single point, in our DFT code, 5 runs (154 atoms): 21 to 57 s each on one H100.", "r²SCAN force constants by finite differences, in our DFT code, 3 runs (154 atoms): 124 to 440 s each on 8 vCPUs (AMD EPYC, Intel Xeon).", "the molecule O₂ in each method, in our DFT code (2 atoms): 195 s on 8 vCPUs (AMD EPYC).", "the molecule H₂ in each method, in our DFT code (2 atoms): 158 s on 8 vCPUs (AMD EPYC).", "single point with r²SCAN, then GW, in our DFT code (154 atoms): 36 s on one H100.", "single point with r²SCAN, then the RPA, in our DFT code, 2 runs (154 atoms): 73 to 85 s each on one H100.", "single points in r²SCAN, HSE06, DD-PBE0, HISS, with the search for lower states, in our DFT code (154 atoms): 101 s on one H100.", "single points in HSE06, with the search for lower states, in our DFT code (154 atoms): 36 s on one H100."]}